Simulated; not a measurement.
{"formula": "YNiSb2", "space_group": "P4/nmm", "property": "relaxed structure and formation energy", "method": {"name": "r²SCAN", "program": "dft", "known_error": "On compounds other than oxides and halides in our tests, it missed measured formation enthalpies by 0.06 eV per atom and volumes by 1.6% on average. Its competing phases and elements may have used any of our builds. Put on one zero, their energies agreed within 0.13 meV per atom in nine of ten, but about one magnetic run in fifty ended in another state."}, "notes": ["A learned potential took the relaxation's first steps, and DFT finished it. No distortion of lower symmetry was looked for, except any that an order of spins or orbitals brings, so the crystal may be unstable against one.", "The values with spin–orbit coupling rest on a further run, with no atom moved. All the others leave it out.", "The hull is built from a list of measured and predicted phases of these elements, in the same method. Most of those were relaxed by a learned potential and then loosely by DFT, which in a few left the potential's cell as it was.", "In our tests the cohesive energies of 22 transition metals missed by 0.4 eV per atom on average, and a compound carries its elements' errors in proportion.", "The states at the Fermi level are averaged over about 0.1 eV.", "A label such as Sb1 counts that element's sites, in the structure's order.", "The formation energy is relative to hcp Y (ferromagnetic in r²SCAN, unlike the real metal; the moments lower that metal by about 40 meV per Y atom), ferromagnetic fcc Ni and rhombohedral Sb.", "Our list of phases has no other structure of this formula, so none was compared."], "values": {"formation_energy_eV_per_atom": -0.754, "energy_above_hull_meV_per_atom": 73, "cohesive_energy_eV_per_atom": 4.22, "band_gap_eV": 0.0, "states_at_fermi_level_per_eV_per_atom": 0.54, "unenhanced_sommerfeld_coefficient_mJ_per_K2_per_mol_of_atoms": 1.28, "density_g_per_cm3": 7.29, "volume_Å3_per_atom": 22.26, "magnetic_order": "none", "formation_energy_with_spin_orbit_eV_per_atom": -0.753, "band_gap_with_spin_orbit_eV": 0.0, "states_at_fermi_level_with_spin_orbit_per_eV_per_atom": 0.54, "dimensions_of_bonding": 3, "is_polar": false, "nearest_neighbours_Å": {"Ni–Sb": 2.53, "Sb–Sb": 3.07, "Y–Ni": 3.14}, "neighbours": {"Y": "4 Ni at 3.14 Å and 8 Sb (4 at 3.22 and 4 at 3.28 Å) [1 more Sb at 3.56 Å]", "Ni": "4 Sb at 2.53 Å, 4 Ni at 3.07 Å and 4 Y at 3.14 Å", "Sb1": "4 Sb at 3.07 Å and 4 Y at 3.28 Å", "Sb2": "4 Ni at 2.53 Å and 4 Y at 3.22 Å [1 more Y at 3.56 Å]"}, "lowest_mixture_of_other_formulas": [{"formula": "NiSb", "space_group": "P6_3/mmc", "share_of_atoms": 0.5, "formation_energy_eV_per_atom": -0.255, "structure_is_from": "the Materials Project"}, {"formula": "YSb", "space_group": "Fm-3m", "share_of_atoms": 0.5, "formation_energy_eV_per_atom": -1.399, "structure_is_from": "the Materials Project"}], "energy_above_that_mixture_meV_per_atom": 73}, "structure": {"origin_choice": 2, "cell": {"a": 4.339, "c": 9.461}, "sites": [["Y", "2c", 0.25, 0.25, 0.2395], ["Ni", "2a", 0.75, 0.25, 0], ["Sb", "2b", 0.75, 0.25, 0.5], ["Sb", "2c", 0.25, 0.25, 0.8631]], "relaxed_in": "r²SCAN", "before_relaxation": {"source": "a calculated one from the Alexandria database", "space_group": "P4/nmm", "origin_choice": 2, "cell": {"a": 4.358, "c": 9.476}, "sites": [["Y", "2c", 0.25, 0.25, 0.2378], ["Ni", "2a", 0.75, 0.25, 0], ["Sb", "2b", 0.75, 0.25, 0.5], ["Sb", "2c", 0.25, 0.25, 0.8584]]}}, "notes_on_the_results": {"notes": ["The relaxed crystal is itself among the listed phases, one built by analogy.", "No lower state came from starting with parallel or opposed spins."]}, "run_times": {"relaxation_and_ground_state": ["The learned potential PET-OMat, first guess at the structure, which DFT may not use (8 atoms): 8 s on 4 vCPUs (AMD EPYC).", "r²SCAN single point, 10 runs: from 8 s (8 atoms, 192 k-points, light settings) to 25 s (16 atoms, 98 k-points, spin-polarised, light settings) on 4 vCPUs, summing to 2.1 min.", "r²SCAN single point, 2 runs (16 atoms, spin-polarised, light settings): 12 s (100 k-points) and 18 s (96 k-points) on 16 vCPUs (AMD EPYC).", "r²SCAN relaxation (8 atoms, 216 k-points, 5 steps): 13 s on 4 vCPUs (AMD EPYC).", "r²SCAN relaxation (8 atoms, 486 k-points, 4 steps): 9 s on 16 vCPUs (AMD EPYC).", "r²SCAN single point with band energies (8 atoms, 294 k-points, bands at 126 k-points): 15 s on 4 vCPUs (Intel Xeon).", "r²SCAN single point with density of states (8 atoms, 147 k-points, 1,176-point k-mesh for the density of states): 14 s on 4 vCPUs (AMD EPYC).", "r²SCAN+SOC single point with density of states (8 atoms, 147 k-points, 1,176-point k-mesh for the density of states): 20 s on 16 vCPUs (AMD EPYC).", "Together these used 28 vCPU-minutes."]}}